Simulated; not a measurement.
{"formula": "Ba2ZnAsN", "space_group": "P2_1/m", "property": "surface energy and band edges", "of": {"face": "(1 0 -1)", "termination": "As, with Ba at 0.73 Å beneath it as cut"}, "method": {"name": "r²SCAN+rVV10 on a slab, with HSE06 for the band edges that are marked so", "program": "dft", "known_error": "In our tests on ten faces, ionisation energies were on average 0.4 eV off in HSE06 and 0.8 in r²SCAN, and up to 1.1 and 1.7 too low (MgO), and seven faces' affinities 0.3 and 0.4 eV off on average, and up to 0.9 and 1.2; the surface energy is untested."}, "notes": ["The band edges are the crystal's own, and leave out the face's states in the gap.", "The cut breaks 14.9 Ba–As (3.54 to 3.57 Å) bonds per nm², for the two new faces together.", "The slab is bare and stoichiometric. A learned potential (PET-OMat) chose its cut and starting positions, from which r²SCAN+rVV10 relaxed it, with its middle held. A reconstruction may have been missed."], "caution": "The crystal's structure or ground state is in some doubt; see the notes after the results.", "structure": {"cell": {"a": 7.117, "b": 4.17, "c": 9.127, "beta": 108.38}, "sites": [["Ba", "2e", 0.1846, 0.25, 0.379], ["Ba", "2e", 0.2083, 0.25, 0.9636], ["Zn", "2e", 0.5405, 0.25, 0.7502], ["As", "2e", 0.6603, 0.25, 0.3015], ["N", "2e", 0.8237, 0.25, 0.8279]], "relaxed_in": "r²SCAN+rVV10", "starting_structure": "a calculated one from the Alexandria database", "slab": {"atoms": 30, "thickness_A": 19.2, "surface_cell": {"a": 4.17, "b": 9.64, "gamma": 90.0}}}, "values": {"surface_energy_J_per_m2": 0.71, "ionisation_energy_eV": 3.12, "electron_affinity_eV": 2.25, "ionisation_energy_hse06_eV": 3.29, "electron_affinity_hse06_eV": 1.97, "gap_at_face_eV": 0.72, "empty_surface_states_below_conduction_bottom_eV": 0.16, "tensile_surface_stress_averaged_over_directions_N_per_m": -0.1, "outer_atoms_move_out_from_slab_middle_A": {"As": -0.38}}, "ground_state": {"method": "r²SCAN+rVV10", "program": "dft", "energy_above_hull_meV_per_atom": 0, "magnetic_order": "none"}, "notes_on_the_results": {"notes": ["The remaining notes are on the crystal's structure and ground state.", "At its size, the gap in r²SCAN+rVV10 is typically 20 to 40% too narrow, by our tests, and can be under half the real one."]}, "run_times": {"this_property": ["The learned potential PET-OMat, first guess at the structure, which DFT may not use (10 atoms): 8 s on 4 vCPUs (AMD EPYC).", "The learned potential PET-OMat, screening and relaxations of candidate slabs, 3 runs (at most 128 atoms): from 36 s (1 face) to 3.1 min (14 faces) on 16 vCPUs (AMD EPYC), summing to 4.4 min.", "r²SCAN+rVV10 relaxation in a fixed cell, 6 runs (cell with vacuum): from 10 s (20 atoms, 18 k-points, 6 steps) to 58 s (30 atoms, 18 k-points, 5 steps) on 16 vCPUs, summing to 3.0 min.", "r²SCAN+rVV10 single point, 6 runs (cell with vacuum): from 11 s (30 atoms, 28 k-points) to 23 s (30 atoms, 21 k-points) on 16 vCPUs, summing to 88 s.", "r²SCAN+rVV10 single point, 6 runs: from 16 s (10 atoms, 112 k-points) to 23 s (20 atoms, 8 k-points, cell with vacuum) on 4 vCPUs (Intel Xeon), summing to 1.9 min.", "r²SCAN+rVV10 single point with band energies, 3 runs (30 atoms, cell with vacuum): from 19 s (28 k-points, bands at 21 k-points) to 36 s (21 k-points, bands at 21 k-points) on 16 vCPUs, summing to 77 s.", "r²SCAN+rVV10 single point with band energies, 2 runs (10 atoms, bands at 1 k-point): 12 s (70 k-points) and 16 s (72 k-points) on 4 vCPUs (Intel Xeon).", "HSE06 single point with band energies (10 atoms, 70 k-points, bands at 4 k-points): 23 s on 16 vCPUs (AMD EPYC).", "HSE06 single point, 3 runs (20 atoms, cell with vacuum): from 16 s to 60 s (both of those: 8 k-points) on 16 vCPUs, summing to 99 s.", "Together these used 3.4 vCPU-hours.", "These runs were for 3 cuts of its faces together."]}}